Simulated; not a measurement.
{"material": "bilayer InTeBr", "family": "bilayers of layered halides, oxides and other crystals", "design": {"layer": "InTeBr"}, "joint": "bilayer InTeBr", "method": "Two layers in vacuum, at 0 K, with their atoms and lattice relaxed in r²SCAN+rVV10 (PAW, 500 eV, and 700 eV for the lattice). They are also pressed up to 1.2 Å closer and relaxed again, and the lower minimum is kept. Stiffnesses are those between the layers' centres of mass, with each plane of atoms free to move as a whole, and that for shear is the mean of two directions. The parted layers keep the joint's lattice. Where a crystal has two unlike gaps that alternate, only one is calculated. Band gaps are found on a k-mesh, where any spin–orbit shift is r²SCAN's, and any shift to HSE06 is interpolated from a mesh that may be coarser. Energies and forces have no spin–orbit coupling or dipole correction. No other stacking, magnetic order or charge-density wave is sought.", "check_against_measurements": {"summary": "The gap was compared with those of 43 bulk crystals (Crystallography Open Database), 36 of them with halogens outermost. On the 40 that gave a value it was 0.02 Å too wide on average, and 0.11 Å off in a change between two of them, against 1.0 Å for predicting none. Only three had gaps under 2 Å, which came out about 0.16 Å too narrow, and without them the error is 0.09 Å against 0.46. All but one had at most 8 atoms in a layer's cell, as only half of the list does. The comparison leaves out hydroxides, which are unchecked, and five layers with pnictogens outermost that had been compared earlier, one of which was 1.1 Å wider than its bulk crystal. The stiffnesses were compared with 13 crystals' each, nearly all from a bulk crystal's elastic constants or vibrations, which needn't be a bilayer's. A change in the shear stiffness was off by a factor of 2.3, against 2.7 for predicting none, and one in the normal stiffness by a factor of 2.6, which is no better than predicting none. Without that same pnictogen the factors are 1.5 and 1.9. The work of separation is unchecked.", "properties": {"gap between the layers": {"bar": "met", "least_change_taken_as_resolved": "0.35 Å"}}, "failed": {"normal stiffness": "an error in a change of 0.96 in the logarithm, against a bar of 0.25 and 0.88 for predicting no change"}}, "start": "The layers began as they lie in a measured crystal, of space group 14 (the Crystallography Open Database's entry 1524712; Kniep and Wilms, Materials Research Bulletin 15, 763, 1980). Their gap began at 2.39 Å. Once relaxed, they were pressed 1.2 Å closer and relaxed again, which led to the same energy, within 0.002 J/m².", "spins": "The calculation has no spin polarisation.", "k_mesh": [7, 7], "values": {"normal_stiffness_GPa_per_nm": 32.6, "breathing_mode_per_cm": 23.6, "breathing_mode_share_of_rigid_motion": 0.94, "shear_stiffness_GPa_per_nm": 11.9, "shear_modes_per_cm": [11.1, 15.9], "gap_between_outermost_nuclei_angstrom": 2.427, "nearest_atoms": "Br–Br", "nearest_distance_angstrom": 3.86, "work_of_separation_J_per_m2": 0.205, "rigid_pull_angstrom_and_J_per_m2": [[-0.368, 0.0334], [-0.188, 0.0074], [-0.008, 0.0], [0.172, 0.0046], [0.352, 0.0163], [0.532, 0.0318], [0.712, 0.0489], [0.892, 0.066], [1.072, 0.0822]], "one_layer_as_it_lies_in_the_joint": {"method": "HSE06 plus r²SCAN's spin–orbit shift", "band_gap_eV": 2.87}, "bilayer": {"method": "HSE06 plus r²SCAN's spin–orbit shift", "band_gap_eV": 2.71}}, "structure_before_relaxing": {"lattice_angstrom": [[7.577, 0.0, 0.0], [0.0, 8.343, 0.0], [0.0, 0.0, 25.92]], "symbols": ["In", "Te", "Br", "Te", "Te", "In", "In", "In", "Te", "Br", "Br", "Br", "In", "Te", "Br", "Te", "Te", "In", "In", "In", "Te", "Br", "Br", "Br"], "positions_angstrom": [[6.066, 3.103, 9.545], [4.78, 1.229, 11.118], [4.566, 3.791, 7.641], [0.991, 2.943, 8.289], [6.586, 5.4, 11.118], [5.299, 7.275, 9.545], [2.278, 1.068, 9.862], [1.511, 5.24, 9.862], [2.797, 7.114, 8.289], [6.8, 7.963, 7.641], [0.777, 0.38, 11.766], [3.011, 4.552, 11.766], [6.066, 6.509, 16.058], [4.78, 4.635, 17.631], [4.566, 7.197, 14.154], [0.991, 6.349, 14.802], [6.586, 0.464, 17.631], [5.299, 2.338, 16.058], [2.278, 4.475, 16.375], [1.511, 0.303, 16.375], [2.797, 2.178, 14.802], [6.8, 3.026, 14.154], [0.777, 3.787, 18.279], [3.011, 7.958, 18.279]], "layer": [0, 0, 0, 0, 0, 0, 0, 0, 0, 0, 0, 0, 1, 1, 1, 1, 1, 1, 1, 1, 1, 1, 1, 1]}, "structure": {"lattice_angstrom": [[7.6215, 0.0, 0.0], [0.0, 8.334, 0.0], [0.0, 0.0, 25.92]], "symbols": ["In", "Te", "Br", "Te", "Te", "In", "In", "In", "Te", "Br", "Br", "Br", "In", "Te", "Br", "Te", "Te", "In", "In", "In", "Te", "Br", "Br", "Br"], "positions_angstrom": [[6.081, 3.112, 9.511], [4.806, 1.231, 11.124], [4.562, 3.75, 7.583], [0.981, 2.951, 8.238], [6.626, 5.398, 11.124], [5.351, 7.279, 9.511], [2.298, 1.08, 9.836], [1.513, 5.247, 9.836], [2.83, 7.118, 8.238], [6.87, 7.917, 7.583], [0.763, 0.406, 11.751], [3.048, 4.573, 11.751], [6.109, 6.489, 16.092], [4.792, 4.619, 17.69], [4.573, 7.164, 14.177], [0.996, 6.339, 14.804], [6.64, 0.452, 17.69], [5.324, 2.322, 16.092], [2.27, 4.458, 16.417], [1.54, 0.291, 16.417], [2.815, 2.172, 14.804], [6.859, 2.997, 14.177], [0.752, 3.819, 18.345], [3.059, 7.986, 18.345]], "layer": [0, 0, 0, 0, 0, 0, 0, 0, 0, 0, 0, 0, 1, 1, 1, 1, 1, 1, 1, 1, 1, 1, 1, 1]}, "run_times": ["r²SCAN+rVV10 relaxation of the lattice in the DFT code, 2 runs (24 atoms): 405 to 502 s each on 16 vCPUs (AMD EPYC, Intel Xeon).", "r²SCAN+rVV10 relaxation, 3 runs (12 to 24 atoms): 22 to 225 s each on 16 vCPUs (AMD EPYC, Intel Xeon).", "r²SCAN+rVV10 single points, 13 runs (24 atoms): 83 to 722 s each on 16 vCPUs (AMD EPYC, Intel Xeon).", "r²SCAN+rVV10 band edges, 4 runs (12 to 24 atoms): 17 to 28 s each on 16 vCPUs (AMD EPYC, Intel Xeon).", "r²SCAN spin–orbit band edges (12 atoms): 217 s on 16 vCPUs (Intel Xeon).", "HSE06 band edges, 2 runs (12 to 24 atoms): 77 to 601 s each on 16 vCPUs (AMD EPYC).", "r²SCAN spin–orbit band edges (24 atoms): 174 s on 60 vCPUs (AMD EPYC)."]}